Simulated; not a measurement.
{"material": "amorphous HfAl₂O₅", "defect": "Si in place of O", "method": "These results are calculated by density functional theory, in the hybrid HSE06 unless a key names another functional. The film is modelled by 6 periodic cells, with no surface, which were chosen from 8 for a low energy and a wide gap. First the learned potential PET-MAD-S 1.6 quenched them from the melt at about 70 K/ps, with springs to keep hot anions from pairing. r²SCAN then aged each by keeping whichever of over 100 local disturbances lowered it, and r²SCAN+rVV10 relaxed it to zero stress. Plain r²SCAN then relaxed its atoms once more. Each site is a random O atom of a cell. The film only relaxes about the defect, and isn't melted or annealed with it, so an impurity that was there during growth may be bonded otherwise. Our plane-wave PAW DFT code relaxed each charge at fixed volume and spin, first in r²SCAN (500 eV) from distorted starts and from the neighbouring charges' structures, and then in HSE06 (450 eV) from the best of those, at the k-point (¼, ¼, ¼), with Γ too for the band edges. Spin–orbit coupling and zero-point motion are left out. Charged cells have Kumagai and Oba's correction, and vertical levels that of Gake et al., both in our own code, with the film's dielectric constants from perturbation theory in r²SCAN, at Γ in one to three of its cells.", "known_error": "In our tests, mostly on vacancies, H and main-group guests in oxides and nitrides, a site's thermodynamic level in HSE06 moved by 0.05 eV in VASP at the same structures (root mean square), by 0.2 in a cell four times as large, and by 0.2 with 60% more starts, which moved a mean of six sites by 0.1. Most hardly moved, and a few by 1 eV or more. Those starts moved HSE06's vertical levels by 0.4 eV, and formation energies in both HSE06 and r²SCAN by 0.2, apart from two sites in Si₃N₄. Where we compared them, HSE06's gaps of such cells lay from about 1.5 eV under measured ones (SiO₂ and AlN) to about 1 over (Nb₂O₅), so whether a level near an edge is in a real film's gap isn't settled.", "check_against_measurements": "In HSE06, eleven vertical levels in amorphous oxides were 0.9 eV from measured absorption, photoemission and detrapping energies (root mean square), which misses our bar of 0.6, though an absorption also has the attraction that these leave out. The error in a change was 1.2 eV, against 2.1 for predicting none. HSE06's thermodynamic levels in two silicate glasses failed against redox potentials in melts: under 80% of pairs were in order, and changes were worse than predicting none. A melt compensates each charge and these cells don't, and the errors follow the defect's charge, by about 1 eV for each unit.", "definitions": "A level is the Fermi level at which two relaxed charges are equal in energy, whatever barrier lies between them. A vertical level keeps the atoms of its first charge, and has no attraction between electron and hole. Each method's edges are its own highest filled and lowest empty levels of the same cell with nothing added. They can be tail states, and they and the film's own traps can lie on the miscoordinated atoms that a fast quench leaves. U is the level at which a charge gains an electron less that at which it loses one. It is given only at sites where every carrier is on or beside the defect, so its mean needn't be the difference of the mean levels. A carrier counts as spread if under about half of it lies in a sphere of 15 atoms' volume. So small a cell can't hold a shallow, hydrogen-like state. A state with no unpaired electron is spin-restricted. Each method has its own state of each charge, which is the lowest that it found, except that one with a spread carrier has to be 0.7 eV lower to count, and one with a carrier trapped elsewhere 0.5 eV. Charges that weren't tried can be lower, as the film itself can trap further carriers. A bond is any contact within 0.45 Å of the covalent radii's sum that no third atom bridges at over 80°. Formation energies have the Fermi level at the method's own valence edge, and exchange atoms with Si and O₂ molecules. They leave out what the glass itself gained, where undoing the defect shows a gain. An atom's spin or share is that in its Voronoi cell.", "charges_tried": ["+2", "+1", "0", "−1", "−2"], "site": "4 of 6", "place_angstrom": [1.66, 6.58, 8.1], "bonds_of_the_O_that_was_there_in_r2scan": "Al at 1.80, Al at 1.83, Hf at 2.18 Å", "the_host_cells_atoms_by_number_of_bonds_in_r2scan": {"Al": {"4": 11, "5": 14, "6": 3}, "Hf": {"5": 1, "6": 5, "7": 7, "8": 1}, "O": {"3": 56, "4": 14}}, "structure_before_relaxing_made_from_the_r2scan_host": {"lattice_angstrom": [[10.934, -0.14, -0.253], [-0.141, 10.723, 0.307], [-0.256, 0.307, 10.741]], "positions_angstrom": {"Al1": [0.9, 2.64, 5.91], "Al2": [6.84, 1.38, 4.79], "Al3": [3.0, 7.56, 7.32], "Al4": [10.13, 5.94, 3.9], "Al5": [8.46, 6.09, 8.1], "Al6": [3.9, 10.09, 0.85], "Al7": [1.89, 6.0, 2.63], "Al8": [7.35, 5.9, 5.12], "Al9": [3.39, 3.3, 1.44], "Al10": [8.33, 7.01, 1.86], "Al11": [2.04, 9.38, 3.43], "Al12": [5.08, 3.22, 9.23], "Al13": [4.95, 5.26, 10.71], "Al14": [5.94, 6.22, 2.27], "Al15": [8.97, 0.22, 1.01], "Al16": [9.82, 8.04, 5.86], "Al17": [10.55, 1.04, 7.69], "Al18": [1.89, 9.73, 9.58], "Al19": [10.2, 8.96, 8.16], "Al20": [4.28, 7.53, 0.59], "Al21": [4.8, 0.83, 2.6], "Al22": [3.01, 4.69, 5.43], "Al23": [5.06, 3.91, 3.64], "Al24": [5.84, 6.25, 7.98], "Al25": [6.7, 0.94, -0.03], "Al26": [0.56, 5.75, 6.93], "Al27": [4.24, 2.04, 6.36], "Al28": [8.37, 3.32, 3.87], "Hf29": [4.0, 7.22, 4.4], "Hf30": [5.2, 9.39, 6.72], "Hf31": [0.33, 3.38, 2.32], "Hf32": [2.12, 2.41, 9.11], "Hf33": [7.44, 0.82, 7.65], "Hf34": [1.56, 6.05, 10.22], "Hf35": [10.25, 0.5, 3.95], "Hf36": [8.27, 3.82, 0.59], "Hf37": [10.69, 8.16, 0.79], "Hf38": [6.69, 8.68, 10.14], "Hf39": [0.94, 0.61, 0.81], "Hf40": [10.09, 3.58, 8.93], "Hf41": [7.44, 9.19, 4.22], "Hf42": [1.86, 10.45, 6.56], "O43": [3.47, 10.21, 2.67], "O44": [9.22, 10.41, 8.23], "O45": [0.13, 1.85, 9.86], "O46": [1.21, 11.11, 8.51], "O47": [4.93, 4.64, 1.82], "O48": [6.63, 3.05, 3.89], "O49": [6.11, 0.31, 3.58], "O50": [8.25, 7.4, 5.01], "O51": [1.39, 4.44, 6.02], "O52": [7.1, 5.65, 6.84], "O53": [1.16, 10.37, 4.58], "O54": [1.91, 2.19, 1.54], "O55": [6.97, 10.4, 6.09], "O56": [7.01, 7.81, 2.64], "O57": [2.44, 1.8, 5.98], "O58": [3.19, 5.27, 3.77], "O59": [5.22, 0.73, 0.87], "O60": [6.11, 3.84, 10.69], "O61": [9.22, 3.45, 2.39], "O62": [10.06, 10.07, 0.39], "O63": [6.19, 1.78, 9.06], "O64": [8.75, 7.68, 0.3], "O65": [9.27, 7.61, 7.56], "O66": [0.29, 8.8, 9.83], "O67": [1.02, 6.71, 1.07], "O68": [3.43, 6.35, 10.47], "O69": [-0.01, 1.0, 6.14], "O70": [8.74, 4.92, 4.53], "O71": [2.76, 9.15, 8.17], "O72": [6.19, 1.91, 6.39], "O73": [0.29, 9.06, 6.97], "O74": [4.41, 7.23, 2.35], "O75": [7.53, 10.19, 0.2], "O76": [0.53, 2.8, 7.7], "O77": [6.3, 9.81, 8.47], "O78": [2.5, 0.6, 10.35], "O79": [4.18, 0.24, 6.24], "O80": [8.42, 4.79, 9.39], "O81": [3.49, 6.19, 6.14], "O82": [5.21, 9.02, 0.2], "O83": [3.61, 3.36, 10.44], "O84": [7.11, 7.07, 8.9], "O85": [5.04, 4.98, 8.83], "O86": [10.49, 1.15, 1.88], "O87": [10.36, 3.62, 0.23], "O88": [-0.1, 6.77, 5.61], "O89": [3.15, 8.67, 5.77], "O90": [0.32, 2.59, 4.22], "O91": [8.98, 2.14, 7.96], "O92": [8.61, 1.71, 4.59], "O93": [10.08, 5.15, 7.61], "O94": [7.62, 5.42, 1.79], "O95": [0.99, 9.52, 2.05], "O96": [8.11, 1.76, 0.65], "O97": [5.64, 8.34, 5.02], "O98": [4.2, 2.47, 2.83], "O99": [4.32, 3.54, 5.32], "O100": [2.15, 4.62, 1.44], "O101": [9.31, 9.54, 5.07], "O102": [4.77, 7.62, 7.74], "O103": [9.88, 7.18, 2.62], "O104": [5.92, 6.62, 0.36], "O105": [5.86, 5.68, 4.08], "O106": [2.15, 7.62, 3.52], "O107": [1.23, 4.25, 9.55], "O108": [3.85, 2.57, 8.04], "O109": [8.52, 10.3, 2.91], "O110": [0.46, 5.19, 3.32], "O111": [2.63, 8.92, 11.02], "Si112": [1.66, 6.58, 8.1]}}, "gap_in_hse06_ev": 5.54, "gap_in_r2scan_ev": 4.41, "levels": [{"charges": "+2/+1", "above_valence_edge_in_hse06_ev": 3.95, "below_conduction_edge_in_hse06_ev": 1.59, "above_valence_edge_in_r2scan_ev": 3.02}, {"charges": "+1/0", "above_valence_edge_in_hse06_ev": 3.2, "below_conduction_edge_in_hse06_ev": 2.34, "above_valence_edge_in_r2scan_ev": 2.46}, {"charges": "0/−1", "above_valence_edge_in_hse06_ev": 4.38, "below_conduction_edge_in_hse06_ev": 1.15, "above_valence_edge_in_r2scan_ev": 3.44}, {"charges": "−1/−2", "above_valence_edge_in_hse06_ev": 4.63, "below_conduction_edge_in_hse06_ev": 0.91, "above_valence_edge_in_r2scan_ev": 3.83}, {"charges": "+2/0", "above_valence_edge_in_hse06_ev": 3.57, "below_conduction_edge_in_hse06_ev": 1.96, "above_valence_edge_in_r2scan_ev": 2.74}], "vertical_levels": [{"from_charge": "+2", "to_charge": "+1", "above_valence_edge_in_hse06_ev": 5.27, "below_conduction_edge_in_hse06_ev": 0.27}, {"from_charge": "+1", "to_charge": "+2", "above_valence_edge_in_hse06_ev": 2.39, "below_conduction_edge_in_hse06_ev": 3.14}, {"from_charge": "+1", "to_charge": "0", "above_valence_edge_in_hse06_ev": 5.19, "below_conduction_edge_in_hse06_ev": 0.35}, {"from_charge": "0", "to_charge": "+1", "above_valence_edge_in_hse06_ev": 1.81, "below_conduction_edge_in_hse06_ev": 3.73}, {"from_charge": "0", "to_charge": "−1", "above_valence_edge_in_hse06_ev": 5.93, "below_conduction_edge_in_hse06_ev": -0.39, "notes_on_hse06": ["Here it lies within the conduction band."]}, {"from_charge": "−1", "to_charge": "0", "above_valence_edge_in_hse06_ev": 3.01, "below_conduction_edge_in_hse06_ev": 2.53}, {"from_charge": "−1", "to_charge": "−2", "above_valence_edge_in_hse06_ev": 5.85, "below_conduction_edge_in_hse06_ev": -0.32, "notes_on_hse06": ["Here it lies within the conduction band."]}, {"from_charge": "−2", "to_charge": "−1", "above_valence_edge_in_hse06_ev": 3.13, "below_conduction_edge_in_hse06_ev": 2.41}], "u_by_charge_in_hse06_ev": {"+1": -0.75, "0": 1.19, "−1": 0.24}, "states_in_hse06": [{"charge": "+2", "unpaired_electrons": 0, "carriers": "on or beside the defect", "lowest_of_the_charges_tried_at_fermi_levels": "below 3.57 eV", "formation_energy_in_r2scan_ev": 3.35, "correction_included_in_hse06_ev": 0.61, "bonds_of_the_added_Si": "O at 1.73, O at 1.79, Al at 2.48, Hf at 2.89 Å", "new_bonds_between_anions": ["O71–Si112 at 1.73 Å", "O73–Si112 at 1.79 Å"], "unpaired_electrons_tried_in_either_method": [0, 2], "starts": {"HSE06": 2, "r²SCAN": 11}, "largest_force_ev_per_angstrom": 0.016, "relaxed_positions_of_atoms_that_moved_over_0.15_angstrom": {"Al3": [3.23, 7.47, 7.21], "Al7": [1.84, 6.06, 2.84], "Al13": [4.77, 5.25, 10.69], "Al16": [9.73, 7.94, 5.93], "Al18": [1.84, 9.77, 9.73], "Al19": [9.94, 8.97, 8.35], "Al22": [3.19, 4.7, 5.49], "Al26": [0.59, 5.68, 6.72], "Hf30": [5.36, 9.43, 6.73], "Hf34": [1.3, 5.75, 10.66], "Hf40": [10.18, 3.62, 8.81], "O46": [1.42, 11.04, 8.46], "O51": [1.55, 4.39, 6.0], "O57": [2.58, 1.74, 5.83], "O58": [3.17, 5.38, 3.89], "O65": [9.09, 7.63, 7.62], "O66": [0.15, 9.11, 9.95], "O67": [1.0, 6.79, 1.32], "O68": [3.2, 6.29, 10.56], "O69": [0.14, 0.88, 6.15], "O71": [2.44, 8.51, 8.51], "O73": [0.28, 8.72, 7.33], "O75": [7.44, 10.16, 0.31], "O76": [0.64, 2.74, 7.61], "O77": [6.45, 9.83, 8.47], "O79": [4.19, 0.18, 6.58], "O81": [3.85, 6.14, 6.21], "O82": [5.09, 8.99, 0.09], "O87": [10.61, 3.93, 0.15], "O89": [3.25, 8.71, 5.91], "O93": [10.08, 5.13, 7.44], "O100": [2.13, 4.57, 1.71], "O102": [4.88, 7.76, 7.84], "O104": [5.77, 6.6, 0.34], "O106": [2.19, 7.68, 3.66], "O107": [1.32, 4.27, 9.34], "O111": [2.54, 8.98, 11.17], "Si112": [1.06, 7.47, 8.35]}}, {"charge": "+1", "unpaired_electrons": 1, "carriers": "on or beside the defect", "formation_energy_in_r2scan_ev": 6.37, "correction_included_in_hse06_ev": 0.2, "bonds_of_the_added_Si": "O at 1.86, O at 1.90, Al at 2.33, Al at 2.43, Hf at 2.74 Å", "new_bonds_between_anions": ["O71–Si112 at 1.87 Å", "O73–Si112 at 1.90 Å"], "atoms_with_most_spin": [{"atom": "Si112", "spin": 0.36}, {"atom": "Al3", "spin": 0.12, "from_the_added_atom_angstrom": 2.3, "bonds": "O at 1.77, O at 1.78, O at 1.83, O at 1.93, Si at 2.33 Å"}, {"atom": "Al26", "spin": 0.11, "from_the_added_atom_angstrom": 2.4, "bonds": "O at 1.77, O at 1.78, O at 1.78, Si at 2.43 Å"}], "unpaired_electrons_tried_in_either_method": [1, 3], "starts": {"HSE06": 2, "r²SCAN": 14}, "largest_force_ev_per_angstrom": 0.028, "relaxed_positions_of_atoms_that_moved_over_0.15_angstrom": {"Al3": [3.26, 7.45, 7.18], "Al19": [10.0, 8.97, 8.29], "Al26": [0.47, 5.68, 6.72], "Hf34": [1.52, 5.93, 10.47], "O57": [2.53, 1.72, 5.87], "O66": [0.16, 9.13, 9.93], "O71": [2.45, 8.81, 8.28], "O73": [0.29, 8.81, 7.22], "O79": [4.15, 0.16, 6.56], "O81": [3.88, 6.12, 6.16], "O93": [9.96, 5.05, 7.39], "O100": [2.13, 4.59, 1.6], "O102": [4.89, 7.75, 7.81], "Si112": [1.17, 7.45, 8.22]}}, {"charge": "0", "unpaired_electrons": 0, "carriers": "on or beside the defect", "lowest_of_the_charges_tried_at_fermi_levels": "above 3.57 eV and below 4.38 eV", "formation_energy_in_r2scan_ev": 8.83, "bonds_of_the_added_Si": "O at 1.89, Al at 2.30, Al at 2.31, Hf at 2.69 Å", "new_bonds_between_anions": ["O73–Si112 at 1.89 Å"], "other_minima": [{"uncorrected_energy_over_this_in_hse06_ev": 0.09, "unpaired_electrons": 0}], "unpaired_electrons_tried_in_either_method": [0, 2], "starts": {"HSE06": 3, "r²SCAN": 15}, "largest_force_ev_per_angstrom": 0.01, "relaxed_positions_of_atoms_that_moved_over_0.15_angstrom": {"Al3": [3.16, 7.63, 7.29], "Al4": [9.98, 5.91, 3.75], "Al16": [9.73, 7.92, 5.9], "Al19": [10.08, 8.94, 8.29], "Al26": [0.27, 5.56, 6.67], "Hf34": [1.54, 5.92, 10.48], "Hf42": [2.0, 10.52, 6.56], "O66": [0.24, 9.12, 9.93], "O71": [2.97, 9.41, 8.13], "O73": [0.4, 8.71, 7.28], "O79": [4.24, 0.32, 6.03], "O81": [3.7, 6.18, 6.2], "O88": [-0.28, 6.73, 5.44], "O93": [9.74, 4.9, 7.28], "O100": [2.12, 4.55, 1.59], "Si112": [1.07, 7.16, 8.13]}}, {"charge": "−1", "unpaired_electrons": 1, "carriers": "on or beside the defect", "lowest_of_the_charges_tried_at_fermi_levels": "above 4.38 eV and below 4.63 eV", "formation_energy_in_r2scan_ev": 12.27, "correction_included_in_hse06_ev": 0.07, "bonds_of_the_added_Si": "Al at 2.30, Al at 2.32, Hf at 2.52 Å", "atoms_with_most_spin": [{"atom": "Si112", "spin": 0.58}], "unpaired_electrons_tried_in_either_method": [1], "starts": {"HSE06": 1, "r²SCAN": 15}, "largest_force_ev_per_angstrom": 0.017, "relaxed_positions_of_atoms_that_moved_over_0.15_angstrom": {"Al4": [10.01, 5.91, 3.75], "Al9": [3.38, 3.09, 1.51], "Al13": [4.91, 5.21, 10.85], "Al26": [0.26, 5.6, 6.71], "Hf32": [2.05, 2.2, 8.67], "Hf34": [1.66, 5.53, 10.58], "Hf39": [0.91, 0.56, 0.64], "O45": [0.02, 1.76, 9.72], "O46": [1.06, 11.02, 8.43], "O47": [5.06, 4.66, 1.98], "O54": [1.93, 2.03, 1.52], "O57": [2.37, 1.87, 6.45], "O66": [0.26, 9.01, 9.83], "O67": [1.11, 6.6, 1.17], "O68": [3.43, 6.29, 10.76], "O71": [2.96, 9.45, 8.07], "O76": [0.32, 2.78, 7.57], "O78": [2.52, 0.61, 10.2], "O79": [4.15, 0.36, 5.88], "O83": [3.73, 3.61, 10.61], "O87": [10.52, 3.68, 0.2], "O88": [-0.24, 6.74, 5.44], "O90": [0.42, 2.46, 4.18], "O93": [9.71, 4.88, 7.26], "O100": [2.17, 4.39, 1.78], "O107": [1.32, 3.92, 9.45], "Si112": [1.24, 6.77, 8.42]}}, {"charge": "−2", "unpaired_electrons": 0, "lowest_of_the_charges_tried_at_fermi_levels": "above 4.63 eV", "formation_energy_in_r2scan_ev": 16.11, "correction_included_in_hse06_ev": 0.34, "bonds_of_the_added_Si": "Al at 2.35, Al at 2.36, Hf at 2.53, Al at 2.61 Å", "unpaired_electrons_tried_in_either_method": [0], "starts": {"HSE06": 1, "r²SCAN": 8}, "largest_force_ev_per_angstrom": 0.017, "relaxed_positions_of_atoms_that_moved_over_0.15_angstrom": {"Al9": [3.3, 2.96, 1.44], "Al13": [4.94, 5.19, 10.88], "Al17": [10.42, 0.96, 7.63], "Al18": [1.99, 9.64, 9.46], "Al19": [10.33, 8.87, 8.18], "Al26": [0.33, 5.72, 6.83], "Hf30": [5.04, 9.5, 6.73], "Hf31": [0.35, 3.23, 2.29], "Hf32": [2.05, 2.17, 8.66], "Hf34": [1.73, 5.51, 10.51], "Hf37": [10.83, 7.99, 0.7], "Hf39": [0.84, 0.4, 0.56], "O45": [-0.03, 1.69, 9.69], "O46": [1.12, 11.04, 8.35], "O47": [5.14, 4.69, 1.99], "O54": [1.88, 1.91, 1.44], "O57": [2.37, 1.91, 6.4], "O62": [9.94, 9.86, 0.71], "O66": [0.27, 9.47, 10.02], "O67": [1.17, 6.53, 1.17], "O68": [3.48, 6.27, 10.78], "O71": [3.07, 9.53, 8.03], "O73": [0.25, 9.14, 6.84], "O76": [0.31, 2.76, 7.57], "O78": [2.56, 0.6, 10.16], "O79": [4.14, 0.38, 5.81], "O83": [3.73, 3.61, 10.6], "O88": [-0.23, 6.77, 5.49], "O90": [0.44, 2.48, 4.17], "O93": [9.78, 4.93, 7.31], "O95": [1.11, 9.39, 1.92], "O100": [2.16, 4.31, 1.75], "O107": [1.3, 3.88, 9.46], "O109": [8.4, 10.44, 2.97], "Si112": [1.11, 7.04, 8.6]}}]}